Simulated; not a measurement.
{"material": "amorphous SiO₂/largely crystalline HfO₂ with an oxide layer of 75% Dy and 25% Sc", "family": "dipole layers between amorphous silica and largely crystalline hafnia", "design": {"dopant": "Sc", "codopant": "Dy", "share": 75}, "added_cations_1e14_per_cm2": {"Dy": 5.44, "Sc": 1.81}, "method": "Learned potentials made this structure. NEP89 quenched the two films, and PET-MAD relaxed them, and then, with every mass set to 25 u, melted the middle of the stack at 5000 K, held it at 3200 K for 4.5 ps, cooled it to 1400 K in 9 ps and then to 100 K, and relaxed it. r²SCAN in our DFT code at 500 eV (PAW, Γ point, dipole correction) then relaxed it for up to 12 steps, towards 0.12 eV/Å. Atoms tagged 0 stayed where the potentials put them, and those tagged 2 moved as one body. The undoped stacks' and crystalline oxides' values were calculated beforehand in our DFT code, with the same PAW files. A threshold shift is the vacuum step of a blank, which is the same stack with a layer of HfO₂, less this stack's. The learned potential is poor for open 4f shells, so it melted Y in place of Dy, and only the DFT relaxation tells the two apart. There Dy is trivalent, with its 4f electrons held in the core, so their levels are left out of the gap.", "check_against_measurements": "This method missed its check: for six elements, differences between mean shifts were 0.32 V off, where 0.25 was allowed and predicting no change gives 0.44. That supports a large change's direction, and not its size. The other quantities are unchecked. Measured with Dy alone, in other stacks: about −0.25 V from a 1 nm cap, of which an unknown share reached the interface (Van Elshocht et al., Journal of Vacuum Science and Technology B 27, 209, 2009). Measured with Sc alone, in other stacks: −0.05 V for a whole film of its oxide, with fixed charge taken out (Adachi et al., ECS Transactions 11(4), 157, 2007).", "limits": "There is no silicon channel, gate metal or fixed charge, and the layer was put at the interface by hand. The potentials have no explicit long-range electrostatics. PET-MAD's energies favour large dipoles more than r²SCAN's do, so it probably exaggerates differences between layers. The slab's free faces can set its gap. The melt's height is fixed by an assumed volume for each oxide, which the added thickness mostly repeats.", "note": "This is one small glass. Its step scatters from glass to glass by 0.6 to 1.2 V, depending on the layer, so only the mean of many is a prediction. A state's shares are as our DFT code divides it among the atoms, and another division would give other shares.", "caution": "Some of these results are doubtful; see the notes after them.", "zero_of_the_shifts": "The blank only adds HfO₂ to HfO₂, which should shift nothing, yet its vacuum step lies 0.26 ± 0.05 V from that of the stack with no layer, for an unknown cause. So the zero of these shifts is unsure by about that much, and those from the blank were mostly more negative than the measured ones.", "threshold_shift_of_all_cells_V": {"mean": -0.432, "standard_error": 0.078, "cells": 127, "mean_from_the_stack_with_no_layer": -0.169}, "r2SCAN": {"vacuum_step_hafnia_less_silica_eV": 0.04, "slab_gap_eV": 4.042, "highest_filled_state_shares": {"Si": 0.0, "O": 0.94, "Hf": 0.03, "Dy": 0.03, "Sc": 0.0}, "lowest_empty_state_shares": {"Si": 0.22, "O": 0.72, "Hf": 0.0, "Dy": 0.05, "Sc": 0.01}, "threshold_shift_V": -1.584, "largest_force_left_eV_per_angstrom": 0.342, "dopants": {"Dy": {"effective_coordination_number": 5.06, "oxygen_bond_angstrom": 2.252, "share_of_its_oxygens_on_Si": 0.38, "share_of_its_oxygens_on_Hf": 0.58}, "Sc": {"effective_coordination_number": 4.57, "oxygen_bond_angstrom": 2.038, "share_of_its_oxygens_on_Si": 0.38, "share_of_its_oxygens_on_Hf": 0.38}}, "Si_O_Si_bridges": 43, "oxygens_on_one_Si": 10, "O_O_bonds": 0}, "structure_from_the_learned_potentials": {"cell_angstrom": [10.5, 10.5, 29.0], "elements": "Si O Si Si Si O O O O Si O O Si O O O O O Si O O Si O O Si Si O Si O Si O O O O Si O O Si O Si O O O Si Si O Si Si Si O Si O O O Si O O O O O O O O Si O O O O O Si O O Hf O Hf O O O O O O Hf O O O Hf Hf O Hf O O Hf Hf Hf O O Hf O Hf O O Hf Hf Hf O Hf O O O Hf O O Hf Hf Hf O O O O O O Hf O O Hf O O O O O O O O O O Hf O O Hf Hf O O O O Dy O O O Dy O O O O Dy Dy Sc O O Dy O O Sc O Dy", "tags": "00001001110001000001110011011001110110111000011011000011100110111100100022121212221221212222211121112112212222112212212112211122222111111211111111111111111111111111", "positions_angstrom": [[8.664, 9.329, 6.31], [10.185, 8.838, 6.249], [7.684, 6.596, 6.163], [7.259, 2.282, 8.589], [6.573, 8.99, 11.053], [2.057, 10.131, 6.231], [5.978, 1.662, 7.796], [1.643, 9.201, 10.849], [3.328, 7.079, 17.804], [2.773, 2.361, 9.244], [9.453, 3.037, 5.317], [3.985, 9.291, 7.707], [4.941, 5.082, 6.337], [9.817, 10.048, 9.884], [10.035, 4.465, 7.566], [1.264, 8.725, 8.295], [8.048, 9.364, 7.83], [1.68, 3.224, 8.363], [7.469, 8.053, 8.63], [2.294, 0.722, 13.196], [3.507, 7.65, 9.906], [2.17, 2.134, 12.447], [6.226, 5.941, 5.82], [8.746, 0.332, 5.7], [5.24, 4.414, 9.348], [2.686, 8.026, 11.291], [8.416, 2.32, 7.474], [8.706, 0.423, 10.699], [4.144, 3.22, 9.392], [5.539, 1.998, 6.25], [4.389, 0.881, 5.979], [9.692, 5.994, 12.1], [10.341, 7.487, 10.034], [7.762, 1.321, 9.751], [3.386, 0.126, 7.021], [2.296, 2.053, 10.778], [0.461, 4.962, 10.023], [2.026, 5.938, 6.184], [7.566, 10.172, 11.651], [4.971, 8.041, 13.36], [6.803, 3.711, 9.254], [6.88, 1.986, 5.327], [7.811, 8.13, 5.562], [4.512, 8.522, 9.008], [0.859, 4.606, 8.48], [9.722, 0.782, 14.149], [9.772, 2.036, 13.1], [1.22, 8.806, 6.674], [0.339, 6.279, 10.986], [1.786, 6.686, 11.627], [9.922, 4.499, 5.937], [8.8, 5.603, 5.541], [1.813, 5.718, 7.785], [5.887, 7.891, 8.489], [8.916, 6.63, 13.509], [8.688, 3.184, 13.354], [4.834, 4.108, 15.013], [4.932, 5.23, 7.94], [3.539, 5.602, 5.718], [0.712, 2.739, 12.918], [3.134, 3.282, 13.112], [0.9, 5.006, 5.42], [5.298, 9.519, 10.169], [0.497, 8.937, 9.722], [7.7, 8.143, 10.201], [6.082, 7.978, 12.169], [4.967, 3.49, 6.026], [1.839, 7.519, 5.931], [8.748, 8.228, 13.56], [8.409, 1.913, 5.903], [7.998, 6.759, 7.778], [3.024, 1.074, 8.264], [6.257, 5.228, 22.158], [7.368, 3.478, 21.867], [4.594, 10.476, 19.506], [10.09, 10.476, 21.67], [0.706, 6.897, 17.912], [7.699, 1.729, 23.681], [8.742, 5.277, 19.816], [4.89, 1.726, 23.633], [10.089, 3.471, 21.665], [3.592, 10.476, 23.256], [8.409, 0.482, 18.626], [2.12, 10.475, 21.864], [7.37, 10.481, 21.868], [9.969, 7.54, 16.29], [1.005, 1.726, 22.146], [6.003, 5.211, 20.0], [1.007, 8.726, 22.149], [2.448, 8.727, 23.679], [2.448, 1.728, 23.672], [8.844, 3.476, 23.254], [1.007, 5.224, 22.148], [9.979, 3.626, 19.541], [8.682, 6.821, 17.815], [5.612, 8.988, 14.488], [6.258, 8.73, 22.156], [2.612, 5.208, 16.123], [2.064, 8.755, 18.181], [7.195, 1.602, 15.89], [4.841, 10.479, 21.673], [4.622, 7.022, 19.542], [2.111, 5.209, 18.102], [8.844, 10.478, 23.256], [7.701, 5.227, 23.683], [7.022, 1.72, 17.895], [10.142, 1.727, 23.626], [4.891, 5.227, 23.632], [2.119, 6.976, 21.865], [6.254, 1.729, 22.157], [3.17, 10.449, 17.919], [1.148, 8.689, 16.066], [3.593, 6.975, 23.257], [3.59, 3.476, 23.256], [9.976, 10.342, 19.584], [10.087, 6.975, 21.666], [4.891, 8.726, 23.629], [3.496, 5.211, 19.579], [2.448, 5.226, 23.678], [8.426, 3.286, 18.298], [5.964, 1.737, 19.96], [8.847, 6.976, 23.257], [7.701, 8.732, 23.683], [0.487, 1.746, 19.938], [4.602, 3.415, 19.522], [5.868, 0.003, 17.937], [4.84, 6.976, 21.673], [10.142, 5.224, 23.622], [4.84, 3.476, 21.674], [2.12, 3.478, 21.861], [10.143, 8.721, 23.625], [6.929, 5.242, 16.293], [0.686, 10.466, 18.01], [5.952, 8.732, 20.028], [3.371, 1.723, 19.734], [9.897, 6.922, 19.557], [0.799, 3.567, 18.044], [7.369, 6.98, 21.873], [1.967, 1.69, 18.196], [7.271, 5.149, 18.296], [3.46, 8.72, 19.73], [0.844, 8.663, 19.924], [6.154, 3.462, 12.794], [5.909, 3.505, 17.999], [4.832, 6.109, 16.075], [5.944, 6.916, 18.003], [3.299, 3.339, 17.769], [9.811, 6.248, 14.821], [1.224, 0.128, 14.962], [5.385, 5.131, 10.782], [1.947, 1.761, 16.101], [8.832, 8.638, 19.74], [3.572, 8.459, 12.556], [7.304, 8.796, 18.217], [7.725, 9.919, 14.551], [4.608, 4.59, 12.924], [7.576, 5.724, 13.391], [9.5, 1.454, 11.6], [7.628, 4.409, 11.697], [4.667, 6.533, 13.893], [8.582, 9.007, 16.28], [3.063, 3.397, 15.586], [0.79, 5.268, 19.981], [7.046, 3.6, 14.892]]}, "structure_after_r2SCAN": {"cell_angstrom": [10.5, 10.5, 29.0], "elements": "Si O Si Si Si O O O O Si O O Si O O O O O Si O O Si O O Si Si O Si O Si O O O O Si O O Si O Si O O O Si Si O Si Si Si O Si O O O Si O O O O O O O O Si O O O O O Si O O Hf O Hf O O O O O O Hf O O O Hf Hf O Hf O O Hf Hf Hf O O Hf O Hf O O Hf Hf Hf O Hf O O O Hf O O Hf Hf Hf O O O O O O Hf O O Hf O O O O O O O O O O Hf O O Hf Hf O O O O Dy O O O Dy O O O O Dy Dy Sc O O Dy O O Sc O Dy", "tags": "00001001110001000001110011011001110110111000011011000011100110111100100022121212221221212222211121112112212222112212212112211122222111111211111111111111111111111111", "positions_angstrom": [[8.664, 9.329, 6.31], [10.185, 8.838, 6.249], [7.684, 6.596, 6.163], [7.259, 2.282, 8.589], [6.607, 9.091, 11.038], [2.057, 10.131, 6.231], [5.978, 1.662, 7.796], [1.673, 9.202, 10.826], [3.282, 7.015, 17.328], [2.767, 2.353, 9.221], [9.453, 3.037, 5.317], [3.985, 9.291, 7.707], [4.941, 5.082, 6.337], [9.892, 10.135, 9.936], [10.035, 4.465, 7.566], [1.264, 8.725, 8.295], [8.048, 9.364, 7.83], [1.68, 3.224, 8.363], [7.469, 8.053, 8.63], [2.247, 0.518, 13.027], [3.513, 7.631, 9.881], [2.166, 1.945, 12.335], [6.226, 5.941, 5.82], [8.746, 0.332, 5.7], [5.235, 4.402, 9.328], [2.695, 8.017, 11.268], [8.416, 2.32, 7.474], [8.725, 0.517, 10.653], [4.135, 3.212, 9.403], [5.539, 1.998, 6.25], [4.389, 0.881, 5.979], [9.7, 5.894, 12.0], [10.324, 7.52, 10.034], [7.702, 1.188, 9.629], [3.386, 0.126, 7.021], [2.229, 1.922, 10.675], [0.481, 4.97, 9.999], [2.026, 5.938, 6.184], [7.644, 10.242, 11.628], [4.923, 7.884, 13.291], [6.814, 3.702, 9.234], [6.88, 1.986, 5.327], [7.811, 8.13, 5.562], [4.512, 8.522, 9.008], [0.859, 4.606, 8.48], [9.581, 0.673, 13.806], [9.729, 2.069, 12.992], [1.22, 8.806, 6.674], [0.348, 6.286, 10.95], [1.78, 6.697, 11.599], [9.922, 4.499, 5.937], [8.8, 5.603, 5.541], [1.813, 5.718, 7.785], [5.887, 7.891, 8.489], [8.882, 6.396, 13.402], [8.796, 3.293, 13.41], [4.839, 4.044, 14.683], [4.932, 5.23, 7.94], [3.539, 5.602, 5.718], [0.74, 2.589, 12.836], [3.18, 3.083, 12.896], [0.9, 5.006, 5.42], [5.298, 9.531, 10.165], [0.511, 8.959, 9.73], [7.686, 8.174, 10.204], [6.205, 8.308, 12.355], [4.967, 3.49, 6.026], [1.839, 7.519, 5.931], [8.928, 7.997, 13.65], [8.409, 1.913, 5.903], [7.998, 6.759, 7.778], [3.024, 1.074, 8.264], [6.208, 5.141, 21.653], [7.319, 3.391, 21.363], [4.51, 10.382, 19.022], [10.041, 10.388, 21.165], [0.647, 6.815, 17.432], [7.65, 1.642, 23.177], [8.704, 5.191, 19.317], [4.841, 1.638, 23.129], [10.04, 3.384, 21.161], [3.543, 10.388, 22.752], [8.339, 0.451, 18.295], [2.071, 10.387, 21.36], [7.321, 10.393, 21.363], [9.85, 7.479, 15.811], [0.956, 1.638, 21.642], [5.952, 5.078, 19.504], [0.958, 8.638, 21.645], [2.399, 8.639, 23.174], [2.398, 1.641, 23.168], [8.796, 3.388, 22.75], [0.958, 5.137, 21.643], [9.928, 3.541, 19.032], [8.604, 6.784, 17.354], [5.417, 8.391, 14.736], [6.208, 8.642, 21.651], [2.568, 5.163, 15.659], [2.009, 8.655, 17.668], [7.132, 1.351, 15.483], [4.792, 10.391, 21.169], [4.548, 6.954, 19.076], [2.048, 5.15, 17.617], [8.795, 10.39, 22.752], [7.652, 5.139, 23.179], [6.951, 1.607, 17.529], [10.093, 1.639, 23.121], [4.842, 5.14, 23.128], [2.07, 6.888, 21.361], [6.205, 1.641, 21.652], [3.092, 10.37, 17.438], [1.094, 8.539, 15.608], [3.544, 6.887, 22.753], [3.541, 3.388, 22.752], [9.957, 10.257, 19.078], [10.038, 6.887, 21.161], [4.842, 8.638, 23.124], [3.445, 5.15, 19.091], [2.399, 5.138, 23.174], [8.373, 3.212, 17.767], [5.929, 1.678, 19.45], [8.798, 6.888, 22.753], [7.652, 8.644, 23.178], [0.463, 1.658, 19.429], [4.563, 3.363, 19.013], [5.802, -0.099, 17.479], [4.79, 6.889, 21.168], [10.094, 5.136, 23.118], [4.79, 3.388, 21.169], [2.071, 3.39, 21.356], [10.094, 8.634, 23.121], [6.904, 5.267, 15.857], [0.603, 10.42, 17.424], [5.88, 8.657, 19.558], [3.346, 1.649, 19.258], [9.852, 6.848, 19.064], [0.734, 3.504, 17.543], [7.32, 6.892, 21.368], [1.922, 1.634, 17.744], [7.233, 5.082, 17.834], [3.392, 8.642, 19.244], [0.806, 8.591, 19.401], [6.253, 3.222, 12.55], [5.867, 3.412, 17.44], [4.824, 6.151, 15.664], [5.903, 6.834, 17.595], [3.242, 3.288, 17.332], [9.727, 5.86, 14.667], [1.042, 0.046, 14.781], [5.387, 5.151, 10.718], [1.892, 1.745, 15.69], [8.802, 8.566, 19.275], [3.613, 8.491, 12.484], [7.239, 8.692, 17.799], [7.639, 9.863, 14.354], [4.683, 4.391, 12.648], [7.471, 5.688, 13.077], [9.28, 1.824, 11.404], [7.777, 4.203, 11.584], [4.596, 6.319, 13.398], [8.602, 9.094, 16.009], [3.027, 3.353, 15.179], [0.739, 5.178, 19.483], [6.967, 3.452, 14.727]]}, "notes_on_the_results": {"known_limit": "Where our DFT code holds a lanthanide's 4f shell in the core, it uses pslibrary's PAW files with an added f projector. That projector was set by agreement with VASP, so a repeat in VASP isn't wholly independent. "}, "run_times": ["melt and quench of 2 cells with the learned potential PET-MAD, 64 runs (164 atoms): 2,870 to 5,125 s each on 4 vCPUs (AMD EPYC).", "r²SCAN relaxation in our DFT code, 128 runs (164 atoms): 122 to 1,159 s each on 16 vCPUs (AMD EPYC, Intel Xeon).", "HSE06 single point in our DFT code, 4 runs (164 atoms): 461 to 818 s each on 16 vCPUs (AMD EPYC, Intel Xeon)."]}